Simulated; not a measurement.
{"formula": "CaAlTaO5", "space_group": "C2/c", "property": "Seebeck coefficient against doping and temperature", "of": {"carriers": "holes"}, "method": {"name": "Boltzmann equation at a constant relaxation time, on r²SCAN's bands with spin–orbit coupling", "program": "The DFT code and BoltzTraP2 26.3.1"}, "notes": ["BoltzTraP2 interpolated the bands from 266 k-points that symmetry leaves distinct, and misses further points near the edges by about 1 meV.", "Each mass is that of one parabolic band with as many holes and the same conductivity or Seebeck coefficient.", "The values without an axis are for grains of all orientations side by side. In so low a symmetry the axes are the conductivity's principal ones, which are found anew at each doping and temperature.", "While one sign of carrier conducts, the coefficient depends on how the relaxation time changes with energy, and not on its length. The second set of values has scattering in proportion to the density of states, which in doped crystals missed measurements by more, nearly always falling short, and sometimes had the wrong sign.", "Doping only moves the Fermi level in the static crystal's bands, which is crude at 10²¹ per cm³. Phonon drag and polarons are left out, and whether the crystal can be so doped or so heated isn't calculated.", "The remaining notes are on the crystal's structure and ground state.", "In a wide-gap oxide of Ti, V, Nb, Ta, Mo or W, the gap in r²SCAN is typically 0 to 15% below the measured edge of absorption, by our tests."], "caution": "Some of these results are doubtful; see the notes after them.", "values": {"net_doping_per_cm3": [1e+18, 1e+19, 1e+20, 1e+21], "seebeck_coefficient_microvolt_per_K": {"300 K": [690, 492, 297, 123], "600 K": [777, 579, 381, 190], "900 K": [823, 625, 427, 232]}, "seebeck_coefficient_with_scattering_by_density_of_states_microvolt_per_K": {"300 K": [627, 429, 235, 72], "600 K": [726, 527, 331, 148], "900 K": [780, 582, 384, 193]}, "seebeck_coefficient_by_axis_microvolt_per_K": {"best conducting": {"300 K": [688, 490, 295, 124], "600 K": [774, 575, 378, 186], "900 K": [818, 620, 422, 228]}, "second": {"300 K": [688, 490, 294, 117], "600 K": [778, 580, 382, 194], "900 K": [824, 626, 428, 233]}, "third": {"300 K": [706, 508, 312, 133], "600 K": [783, 585, 387, 194], "900 K": [833, 635, 437, 243]}}, "conductivity_over_relaxation_time_1e18_per_ohm_m_s": {"300 K": [0.0091, 0.09, 0.89, 7.5], "600 K": [0.0066, 0.066, 0.66, 6.0], "900 K": [0.0053, 0.053, 0.53, 5.0]}, "conductivity_over_relaxation_time_by_axis_1e18_per_ohm_m_s": {"best conducting": {"300 K": [0.013, 0.13, 1.3, 10], "600 K": [0.0093, 0.092, 0.91, 8.3], "900 K": [0.0073, 0.073, 0.72, 6.7]}, "second": {"300 K": [0.01, 0.1, 1.0, 8.3], "600 K": [0.0075, 0.075, 0.74, 6.7], "900 K": [0.0061, 0.061, 0.6, 5.7]}, "third": {"300 K": [0.0039, 0.039, 0.39, 3.6], "600 K": [0.0031, 0.031, 0.31, 2.9], "900 K": [0.0026, 0.026, 0.26, 2.5]}}, "fermi_level_below_the_valence_band_top_eV": {"300 K": [-0.15, -0.09, -0.02, 0.06], "600 K": [-0.35, -0.23, -0.11, 0.02], "900 K": [-0.58, -0.4, -0.22, -0.03]}, "conductivity_mass_in_electron_masses": {"300 K": [3.1, 3.1, 3.2, 3.8], "600 K": [4.2, 4.2, 4.3, 4.7], "900 K": [5.3, 5.3, 5.3, 5.7]}, "seebeck_mass_in_electron_masses": {"300 K": [4.6, 4.6, 4.6, 4.7], "600 K": [4.5, 4.5, 4.5, 4.4], "900 K": [4.3, 4.3, 4.3, 4.2]}, "highest_power_factor_over_relaxation_time_1e10_W_per_m_K2_s": {"300 K": 12, "600 K": 22, "900 K": 27}, "doping_at_that_power_factor_per_cm3": {"300 K": 6e+20, "600 K": 1e+21, "900 K": 1e+21}, "seebeck_coefficient_at_that_power_factor_microvolt_per_K": {"300 K": 159, "600 K": 190, "900 K": 232}, "gap_of_these_bands_eV": 4.43}, "structure": {"cell": {"a": 6.719, "b": 8.939, "c": 7.368, "beta": 114.4}, "sites": [["Ca", "4e", 0, 0.3325, 0.25], ["Al", "4e", 0, 0.6835, 0.25], ["Ta", "4a", 0, 0, 0], ["O", "4e", 0, 0.0744, 0.25], ["O", "8f", 0.1037, 0.2038, 0.6128], ["O", "8f", 0.1913, 0.4419, 0.9127]], "relaxed_in": "r²SCAN", "starting_structure": "a calculated one from the Materials Project"}, "ground_state": {"method": "r²SCAN", "program": "dft", "energy_above_hull_meV_per_atom": 7, "magnetic_order": "none"}, "notes_on_the_results": {"notes": ["The bands have a gap of 4.43 eV, against a gap of 4.49 eV without spin–orbit coupling.", "Within 0.3 eV of their top, the valence bands have maxima at a point near k = (0.32, 0.01, −0.18) (2 valleys), at a point near k = (0.47, 0, −0.48) (2 valleys, 0.18 eV lower), at the zone-boundary point k = (0, 0, 0.5) (one valley, 0.23 eV lower) and at Γ (one valley, 0.26 eV lower). Here k is in the reciprocal axes of the conventional cell. Valleys with a barrier of under 15 meV between them count as one.", "The highest power factor is sought among the dopings of 10¹⁷ to 10²¹ per cm³ that give the coefficient the carriers' own sign, and leave the Fermi level within 0.5 eV of the gap. At 600 and 900 K it is still rising at one of those limits."], "on_the_method": {"known_error": "In our only tests with gaps over 1 eV in r²SCAN, on three oxides and TiCoSb, whose gaps reach 2.2 eV, it fell short of all 14 measured coefficients, typically by a third."}}, "run_times": {"this_property": ["r²SCAN+SOC single point with band energies, 2 runs (16 atoms, 48 k-points): 29 s (bands at 72 k-points) and 61 s (bands at 230 k-points) on 16 vCPUs (AMD EPYC).", "BoltzTraP2, band interpolation and Boltzmann transport (16 atoms, 16 bands, 266 irreducible k-points): 7 s on 4 vCPUs (Intel Xeon).", "BoltzTraP2, band interpolation and search for valleys (16 atoms, 16 bands, 266 irreducible k-points): 2 s on 4 vCPUs (Intel Xeon).", "Together these used 25 vCPU-minutes."]}}